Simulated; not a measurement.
{"formula": "TlCl3", "space_group": "C2/m", "property": "band gap", "method": {"name": "HSE06, without phonons or spin–orbit coupling, but for the values that name the coupling", "program": "dft", "known_error": "In our tests on 150 semiconductors to which it gave 1 to 4 eV, HSE06 missed the measured gap by 0.3 eV on average, and was up to about 1 eV too narrow in ionic ones."}, "notes": ["The change that spin–orbit coupling makes to the gap is from HSE06 made self-consistent with it.", "Coordinates of k are in the reciprocal axes of the conventional cell."], "structure": {"cell": {"a": 6.576, "b": 11.373, "c": 6.296, "beta": 109.95}, "sites": [["Tl", "4g", 0, 0.1664, 0], ["Cl", "4i", 0.2326, 0, 0.2535], ["Cl", "8j", 0.2457, 0.1731, 0.7511]], "relaxed_in": "r²SCAN+rVV10", "starting_structure": "a calculated one from the Materials Project"}, "values": {"band_gap_eV": 3.31, "gap_type": "indirect", "valence_top_at": "zone-boundary point k = (0, 1, 0)", "conduction_bottom_at": "Γ", "least_direct_gap_eV": 3.4, "least_direct_gap_at": "Γ", "band_gap_with_spin_orbit_eV": 3.31, "least_direct_gap_with_spin_orbit_eV": 3.4}, "ground_state": {"method": "r²SCAN+rVV10", "program": "dft", "energy_above_hull_meV_per_atom": 0, "band_gap_eV": 2.54, "band_gap_with_spin_orbit_eV": 2.54, "magnetic_order": "none"}, "run_times": {"this_property": ["HSE06 single point with band energies, 2 runs (8 atoms): 7 s (3×3×3 k-mesh, bands at 2 k-points) and 18 s (36 k-points, bands at 7 k-points) on 16 vCPUs.", "HSE06+SOC single point with band energies (8 atoms, 3×3×3 k-mesh, bands at 2 k-points): 53 s on 16 vCPUs (Intel Xeon).", "Together these used 21 vCPU-minutes."]}}